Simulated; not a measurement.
{"formula": "Fe2NiPdN", "space_group": "P4/mmm", "property": "relaxed structure and formation energy", "method": {"name": "r²SCAN", "program": "dft", "known_error": "On magnetic metals in our tests, it missed measured formation enthalpies by 0.08 eV per atom and volumes by 2% on average. Its competing phases and elements may have used any of our builds. Put on one zero, their energies agreed within 0.13 meV per atom in nine of ten, but about one magnetic run in fifty ended in another state."}, "notes": ["A learned potential took the relaxation's first steps, and DFT finished it. No distortion of lower symmetry was looked for, except any that an order of spins or orbitals brings, so the crystal may be unstable against one.", "The hull is built from a list of measured and predicted phases of these elements, in the same method. Most of those were relaxed by a learned potential and then loosely by DFT, which in a few left the potential's cell as it was.", "In our tests the cohesive energies of 22 transition metals missed by 0.4 eV per atom on average, and a compound carries its elements' errors in proportion.", "The states at the Fermi level are averaged over about 0.1 eV.", "Our list of phases has no other structure of this formula, so none was compared.", "r²SCAN can give a metal moments that are too large, or that the real one lacks, and can choose the wrong order."], "caution": "Some of these results are doubtful; see the notes after them.", "values": {"formation_energy_eV_per_atom": -0.158, "energy_above_hull_meV_per_atom": 0, "cohesive_energy_eV_per_atom": 4.73, "band_gap_eV": 0.0, "states_at_fermi_level_per_eV_per_atom": 0.63, "unenhanced_sommerfeld_coefficient_mJ_per_K2_per_mol_of_atoms": 1.48, "density_g_per_cm3": 8.6, "volume_Å3_per_atom": 11.23, "magnetic_order": "ferromagnetic", "kind_of_order_is_decided_in_this_method": true, "net_moment_μB_per_formula_unit": 6.62, "dimensions_of_bonding": 3, "is_polar": false, "nearest_neighbours_Å": {"Ni–N": 1.88, "Fe–N": 1.93, "Fe–Pd": 2.7}, "neighbours": {"Fe": "2 N at 1.93 Å (180° apart), 4 Ni at 2.70 Å, 4 Pd at 2.70 Å and 4 Fe at 2.73 Å", "Ni": "2 N at 1.88 Å (180° apart), 8 Fe at 2.70 Å and 4 Pd at 2.73 Å", "Pd": "8 Fe at 2.70 Å and 4 Ni at 2.73 Å [cuboctahedron]", "N": "2 Ni at 1.88 Å and 4 Fe at 1.93 Å [NNi₂Fe₄ octahedron]"}, "shortest_distances_of_other_pairs_Å": {"Ni–Ni": 3.77, "Pd–Pd": 3.77}, "lowest_mixture_of_other_formulas": [{"formula": "FeN", "space_group": "F-43m", "share_of_atoms": 0.356, "formation_energy_eV_per_atom": -0.15, "structure_is_from": "the Materials Project"}, {"formula": "FeNi3", "space_group": "Pm-3m", "share_of_atoms": 0.267, "formation_energy_eV_per_atom": -0.13, "structure_is_from": "the Materials Project"}, {"formula": "FePd2", "space_group": "I4/mmm", "share_of_atoms": 0.267, "formation_energy_eV_per_atom": -0.161, "structure_is_from": "Alexandria"}, {"formula": "Fe3PdN", "space_group": "Pm-3m", "share_of_atoms": 0.111, "formation_energy_eV_per_atom": -0.15, "structure_is_from": "the Materials Project"}], "energy_above_that_mixture_meV_per_atom": -11}, "structure": {"cell": {"a": 3.862, "c": 3.766}, "sites": [["Fe", "2e", 0, 0.5, 0.5], ["Ni", "1a", 0, 0, 0], ["Pd", "1c", 0.5, 0.5, 0], ["N", "1b", 0, 0, 0.5]], "relaxed_in": "r²SCAN", "before_relaxation": {"source": "a calculated one from the Alexandria database", "space_group": "P4/mmm", "cell": {"a": 3.858, "c": 3.819}, "sites": [["Fe", "2e", 0, 0.5, 0.5], ["Ni", "1a", 0, 0, 0], ["Pd", "1c", 0.5, 0.5, 0], ["N", "1b", 0, 0, 0.5]]}}, "notes_on_the_results": {"notes": ["In a separate calculation of its elastic constants at 0 K, a strain lowered the structure's energy, so it came out mechanically unstable. These values are for it undistorted.", "The formation energy is relative to ferromagnetic bcc Fe, ferromagnetic fcc Ni, fcc Pd (ferromagnetic in r²SCAN, unlike the real metal; the moments lower that metal by about 10 meV per Pd atom) and N₂ molecules.", "The relaxed crystal is itself among the listed phases, one from Alexandria."]}, "run_times": {"relaxation_and_ground_state": ["The learned potential PET-OMat, first guess at the structure, which DFT may not use (5 atoms): 9 s on 4 vCPUs (AMD EPYC).", "r²SCAN single point, 11 runs: from 5 s (5 atoms, 768 k-points, light settings) to 31 s (10 atoms, 810 k-points, spin-polarised) on 4 vCPUs (AMD EPYC), summing to 2.6 min.", "r²SCAN single point, 4 runs (spin-polarised): from 11 s (20 atoms, 192 k-points, light settings) to 16 s (10 atoms, 840 k-points) on 16 vCPUs (AMD EPYC), summing to 53 s.", "r²SCAN relaxation (5 atoms, 686 k-points, spin-polarised, 6 steps): 20 s on 4 vCPUs (AMD EPYC).", "r²SCAN relaxation, 3 runs (spin-polarised): from 9 s (5 atoms, 1,458 k-points, 4 steps) to 15 s (10 atoms, 384 k-points, 6 steps) on 16 vCPUs (AMD EPYC), summing to 36 s.", "r²SCAN single point (5 atoms, 768 k-points, spin-polarised, light settings): 18 s on 4 vCPUs (AMD EPYC).", "r²SCAN single point with band energies (5 atoms, 1,458 k-points, bands at 322 k-points, spin-polarised): 7 s on 16 vCPUs (AMD EPYC).", "Together these used 39 vCPU-minutes."]}}